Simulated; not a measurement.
{"formula": "SrBe2N2", "space_group": "I4/mcm", "property": "point defect", "of": {"defect": "Ga on Be's site"}, "method": {"name": "r²SCAN supercell at one k-point, searched from several starting structures in PBEsol, corrected for its size, and set against HSE06's band edges", "program": "VASP 6.6.1, with our DFT code for the band edges and the permittivity, and pydefect 0.10.1 for the correction"}, "notes": ["Charges from +1 to −1 were calculated, in a supercell of 80 atoms whose images lie 10.9 Å apart. There, at one mean-value k-point, away from Γ, VASP relaxed twelve defect structures with PBEsol, and then, with r²SCAN, the best at each charge that the defect held. A relaxation stops, often at its first step in the second functional, once it is predicted to gain under 4 meV more in the first or 8 meV in the second, and that gain is counted. One that runs out of steps may have up to 50 meV left. The size correction (after Kumagai and Oba) uses a static permittivity of 10.3 to 15.2 by axis.", "The remaining notes are on the crystal's structure and ground state.", "The gap in r²SCAN is typically 20 to 30% too narrow, by our tests."], "caution": "Some of these results are doubtful; see the notes after them.", "values": {"host_band_gap_eV": 3.06, "stable_charges": null, "transition_levels": [{"charges": "+1/0", "above_valence_band_eV": null, "below_conduction_band_eV": null}, {"charges": "0/-1", "above_valence_band_eV": null, "below_conduction_band_eV": null}], "formation_energy_with_fermi_level_at_valence_band_top_eV": {"+1": -0.29, "0": null, "-1": 4.94}, "formation_energy_with_fermi_level_in_mid_gap_eV": null, "growth_for_these_energies": {"favours_the_defect": "most", "chemical_potentials_from_elements_at_0_K_eV": {"Ga": -0.29, "Be": -1.42}, "in_equilibrium_with": ["N₂ gas at 1000 K and 1 bar", "solid SrGa₂ from the Materials Project"]}, "unpaired_electrons": {"+1": 0, "0": 1, "-1": 0}}, "structure": {"cell": {"a": 5.598, "c": 7.564}, "sites": [["Sr", "4a", 0, 0, 0.25], ["Be", "8h", 0.127, 0.627, 0], ["N", "8h", 0.3321, 0.8321, 0]], "relaxed_in": "r²SCAN", "starting_structure": "a measured one from the Crystallography Open Database"}, "ground_state": {"method": "r²SCAN", "program": "our DFT code", "energy_above_hull_meV_per_atom": 0, "magnetic_order": "none"}, "notes_on_the_results": {"notes": ["Aligned by the mean electrostatic potential, HSE06's valence-band top lies 0.67 eV below r²SCAN's, and its conduction-band bottom 0.07 eV above r²SCAN's, whose gap is 2.33 eV with the supercell's settings. Unless it is said below, a deep level stays put while those edges move, so its depth changes by that edge's shift.", "The charges' crossing (+1/−1) lies 2.62 eV above the valence-band top.", "At a charge of +1, it has 3 N at 1.76 to 1.83 Å, where Be had 3 N at 1.62 to 1.67 Å. At a charge of −1, it has 3 N at 1.97 Å and 1 Be at 2.17 Å, where Be had 3 N at 1.62 to 1.67 Å and 1 Be at 2.01 Å, and lies 0.6 Å off the site. At a charge of 0 the defect has the localised electron. 35% of its orbital is on one Ga, with 36% in all on four N nearby. The Ga's 3 bonds to N, of 1.76 to 1.83 Å, lengthen by between 0.08 and 0.11 Å. The Ga moves 0.59 Å out of the plane of those three.", "The following capture's numbers are only for information, and aren't settled, since the energy of one of its two charges isn't. At a charge of 0 the defect can capture a hole from the valence-band top, which frees 2.22 eV. The atoms then move, by 3.9 amu^½ Å in mass-weighted distance, and give 1.10 eV to phonons, so the emission peaks at 1.12 eV. Of that relaxation, 0.24 eV is the correction for the cell's size, mostly for the ions' polarisation beyond it. The motion and its forces are only those within the cell. By the forces that set off that motion, the phonons' mean energy is 48 meV, and so the Huang–Rhys factor is 23. That makes the band 0.54 eV wide at half its height in the cold, and 0.63 eV at 300 K. The two states' parabolas cross 0.29 eV up, which is the classical barrier to capture without light. Any error in HSE06's gap passes into these energies.", "At a charge of 0 the electron is loosely trapped. In our tests such ones came out up to 1.1 eV deeper than in HSE06, so that charge's energy and levels aren't settled. That charge may be the lowest in mid-gap, so the energy there isn't settled.", "These numbers aren't settled, and are only for information. The charges that came out stable are +1, 0 and −1. With the Fermi level at the valence-band top, the formation energy came out at 1.93 eV at a charge of 0. A localised carrier's energy is from an orbital of the distorted cell without it, and moves with its band edge from r²SCAN to HSE06. Counted from the valence-band top, the runs put the level (+1/0) at 2.22 eV and the level (0/−1) at 3.01 eV. In mid-gap the formation energy came out at 1.24 eV.", "N₂ is taken as no richer than at 1000 K and 1 bar, and all else is at 0 K. With the Fermi level less than 0.29 eV above the valence-band top its energy is below zero, so it would form until it had pushed the Fermi level back.", "Only the nearest neighbours are listed, so longer bonds may be left out. HSE06 often makes so wide a gap too narrow, by a few tenths of an eV or, in the widest, by over 2 eV, so levels may lie further from one edge or both than is given, and one just inside the true gap may be missed. The edges' error also passes into the formation energies of charged states, and of those with a shallow or localised carrier."], "on_the_method": {"known_error": "Twenty donors' levels were 0.15 eV from measured ones on average, but the seven deeper than 0.1 eV were 0.4 off and the worst 1.4; formation energies were 0.5 eV off for Schottky and Frenkel pairs, nearly all in halides, and a like calculation of neutral oxygen vacancies was 0.8 eV off."}}, "run_times": {"this_property": ["Our DFT code, r²SCAN single point (10 atoms, 75 k-points): 5 s on 4 vCPUs (Intel Xeon 6975P-C).", "Our DFT code, HSE06 single point with band energies (10 atoms, 75 k-points, bands at 6 k-points): 44 s on 16 vCPUs (AMD EPYC).", "Our DFT code, r²SCAN single point with band energies (10 atoms, 6×6×6 k-mesh, bands at 4 k-points): 7 s on 4 vCPUs (Intel Xeon 6975P-C).", "Our DFT code, r²SCAN DFPT Γ-point phonons, permittivity and Born charges with their ground state (10 atoms, 5×5×5 k-mesh, further k-points of its own for the field's response): 14 s on 16 vCPUs (AMD EPYC).", "pydefect, finite-size charge corrections, 16 runs: 2 to 4 s each on 4 vCPUs (AMD EPYC), summing to 45 s.", "Its runs, timed or not, include those on the perfect crystal, and any on an element, but not those behind its hull of competing phases."]}}